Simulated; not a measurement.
{"formula": "Ga4Sb3As", "space_group": "P-43m", "property": "Seebeck coefficient against doping and temperature", "of": {"carriers": "electrons"}, "method": {"name": "Boltzmann equation at a constant relaxation time, on r²SCAN's bands with spin–orbit coupling and without rVV10", "program": "The DFT code and BoltzTraP2 26.3.1", "known_error": "In our tests on six undoped semimetals at 300 K, it had the wrong sign in four, and missed the measured coefficients by 9 to 177 μV/K. In later tests with the DFT code on ScAs and WSi₂, whose bands overlap by over 1 eV, it had the right signs, and missed their small coefficients by up to 7 μV/K. In our tests on 18 doped crystals with gaps under 1 eV in r²SCAN, it missed 76 measured coefficients by 24 μV/K in the median, and nine in ten by under 100."}, "notes": ["BoltzTraP2 interpolated the bands from 116 k-points that symmetry leaves distinct, and misses further points near the edges by about 1 meV.", "Each mass is that of one parabolic band with as many electrons and the same conductivity or Seebeck coefficient. Those are of the electrons alone, and count the undoped crystal's own among them.", "While one sign of carrier conducts, the coefficient depends on how the relaxation time changes with energy, and not on its length. The second set of values has scattering in proportion to the density of states, which in doped crystals missed measurements by more, nearly always falling short, and sometimes had the wrong sign. Among undoped semimetals it had the measured sign in CoSi, NbP, NbAs, TaAs and ScAs, but on r²SCAN's bands not in Fe₂VAl.", "Doping only moves the Fermi level in the static crystal's bands, which is crude at 10²¹ per cm³. Phonon drag and polarons are left out, and whether the crystal can be so doped or so heated isn't calculated.", "The remaining notes are on the crystal's structure and ground state.", "With spin–orbit coupling a gap in r²SCAN+rVV10 is usually too narrow, so it needn't be nearer the real one than the gap without."], "caution": "Some of these results are doubtful; see the notes after them.", "structure": {"cell": {"a": 5.993}, "sites": [["Ga", "4e", 0.241, 0.241, 0.241], ["Sb", "3c", 0, 0.5, 0.5], ["As", "1a", 0, 0, 0]], "relaxed_in": "r²SCAN+rVV10", "starting_structure": "an ordered model of a disordered alloy, made by putting other elements into a structure from the Materials Project or the Crystallography Open Database and relaxing it with the learned potential PET-OMat"}, "values": {"net_doping_per_cm3": [1e+18, 1e+19, 1e+20, 1e+21], "seebeck_coefficient_microvolt_per_K": {"300 K": [-17, -71, -30, null], "600 K": [-13, -61, -61, null], "900 K": [-12, -44, -91, null]}, "seebeck_coefficient_with_scattering_by_density_of_states_microvolt_per_K": {"300 K": [-80, -50, -4, null], "600 K": [-76, -67, -10, null], "900 K": [-71, -68, -20, null]}, "conductivity_over_relaxation_time_1e18_per_ohm_m_s": {"300 K": [1.2, 1.9, 13, null], "600 K": [2.5, 2.8, 12, null], "900 K": [4.1, 4.3, 12, null]}, "undoped_seebeck_coefficient_microvolt_per_K": {"300 K": -4, "600 K": -7, "900 K": -8}, "undoped_seebeck_coefficient_with_scattering_by_density_of_states_microvolt_per_K": {"300 K": -82, "600 K": -77, "900 K": -72}, "undoped_conductivity_over_relaxation_time_1e18_per_ohm_m_s": {"300 K": 1.2, "600 K": 2.4, "900 K": 4.1}, "undoped_carriers_of_each_sign_per_cm3": {"300 K": 4.3e+18, "600 K": 9.9e+18, "900 K": 1.8e+19}, "fermi_level_above_the_conduction_band_bottom_eV": {"300 K": [0.06, 0.11, 0.41, null], "600 K": [0.09, 0.12, 0.4, null], "900 K": [0.11, 0.14, 0.38, null]}, "conductivity_mass_in_electron_masses": {"300 K": [0.15, 0.16, 0.22, null], "600 K": [0.17, 0.18, 0.23, null], "900 K": [0.19, 0.2, 0.23, null]}, "seebeck_mass_in_electron_masses": {"300 K": [0.14, 0.14, 0.22, null], "600 K": [0.15, 0.16, 0.22, null], "900 K": [0.18, 0.18, 0.24, null]}, "highest_power_factor_over_relaxation_time_1e10_W_per_m_K2_s": {"300 K": 1.3, "600 K": 5.9, "900 K": 14}, "doping_at_that_power_factor_per_cm3": {"300 K": 2e+20, "600 K": 2e+20, "900 K": 2e+20}, "seebeck_coefficient_at_that_power_factor_microvolt_per_K": {"300 K": -25, "600 K": -52, "900 K": -80}, "overlap_of_these_bands_eV": 0.05}, "ground_state": {"method": "r²SCAN+rVV10", "program": "dft", "energy_above_hull_meV_per_atom": 24, "magnetic_order": "none"}, "notes_on_the_results": {"notes": ["The undoped crystal's own electrons and holes change the coefficient by 10 μV/K or more up to 10¹⁹ per cm³ at 300 K, up to 10¹⁹ at 600 K and up to 10¹⁹ at 900 K, and the second set's often at heavier doping and lower temperature too. Those values hang on the overlap, and on giving electrons and holes the same relaxation time. r²SCAN can close a real gap. HSE06 gives these bands a gap of 0.27 eV.", "The bands have an overlap of 0.05 eV, against a gap of 0.15 eV without spin–orbit coupling. A narrow gap or an overlap can change much with the method, and these results with it.", "Within 0.3 eV of their bottom, the conduction bands have minima at R (one valley) and at Γ (one valley, 0.23 eV higher). Valleys with a barrier of under 15 meV between them count as one.", "The undoped values hang on the overlap, and the coefficient above all on the assumption that electrons and holes have the same relaxation time.", "A null Seebeck coefficient at one doping is where the Fermi level would lie over 0.5 eV beyond the overlap, which wasn't calculated.", "The highest power factor is sought among the dopings of 10¹⁷ to 10²¹ per cm³ that give the coefficient the carriers' own sign, and leave the Fermi level within 0.5 eV of the overlap. At 300, 600 and 900 K it is still rising at one of those limits. At 300, 600 and 900 K its coefficient is under 100 μV/K in size, so the carriers' own conduction of heat would leave a poor thermoelectric.", "The remaining notes are on the crystal's structure and ground state.", "In r²SCAN+rVV10, a gap as narrow as this crystal's is often half the real one, or less."]}, "run_times": {"this_property": ["r²SCAN single point, 2 runs (8 atoms): 6 s (54 k-points) and 9 s (256 k-points) on 4 vCPUs (AMD EPYC).", "r²SCAN single point with band energies, 3 runs (8 atoms, 108 k-points): from 7 s (bands at 3 k-points) to 15 s (bands at 51 k-points) on 4 vCPUs (AMD EPYC), summing to 31 s.", "r²SCAN+SOC single point with band energies, 4 runs (8 atoms, 5×5×5 k-mesh): from 11 s (bands at 19 k-points) to 19 s (bands at 54 k-points) on 16 vCPUs (AMD EPYC), summing to 56 s.", "BoltzTraP2, band interpolation and Boltzmann transport (8 atoms, 14 bands, 116 irreducible k-points): 9 s on 4 vCPUs (AMD EPYC).", "BoltzTraP2, band interpolation and search for valleys (8 atoms, 14 bands, 116 irreducible k-points): 7 s on 4 vCPUs (AMD EPYC).", "Together these used 19 vCPU-minutes."]}}